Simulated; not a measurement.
{"formula": "ZnNiSi2O6", "space_group": "C2/c", "property": "effective masses", "method": {"name": "r²SCAN+U without spin–orbit coupling or phonons, as the bare bands' conductivity masses, averaged over each edge's carriers at 300 K", "program": "The DFT code and BoltzTraP2 26.3.1"}, "notes": ["A carrier's mass is the harmonic mean over directions.", "The distance to the next band is the least at one k-point, among the states within 0.1 eV of the edge.", "The moments are held in their order, which a real crystal may have lost at 300 K. Another order, even of nearly the same energy, can halve or double a heavy mass.", "These masses can depend strongly on the U, and with the same U two codes differed by a quarter in one of our tests. Real carriers in such a crystal may hop as small polarons, which are left out.", "The remaining notes are on the crystal's structure and ground state.", "In our tests on oxides of divalent Mn or Ni, the gap in r²SCAN with a U was mostly too narrow, by up to 1.8 eV.", "r²SCAN+U can choose the wrong magnetic order, or give one to a crystal that really has none."], "caution": "Some of these results are doubtful; see the notes after them.", "structure": {"cell": {"a": 9.667, "b": 9.022, "c": 5.269, "beta": 110.45}, "sites": [["Zn", "4e", 0, 0.239, 0.25], ["Ni", "4e", 0, 0.9031, 0.25], ["Si", "8f", 0.1967, 0.4141, 0.7352], ["O", "8f", 0.1204, 0.2562, 0.6277], ["O", "8f", 0.1231, 0.0835, 0.1491], ["O", "8f", 0.1421, 0.4715, 0.9782]], "relaxed_in": "r²SCAN+U (U = 2.4 eV on Ni)", "starting_structure": "a calculated one from the Materials Project"}, "values": {"electron_mass_mₑ": 0.51, "electron_masses_by_direction_mₑ": {"at 17° from a": 0.55, "across that direction": 0.49}, "electron_density_of_states_mass_mₑ": 0.49, "effective_density_of_conduction_states_at_300_K_per_cm3": 8.6e+18, "distance_to_the_next_conduction_band_of_its_spin_eV": 0.22, "hole_mass_mₑ": 6.3, "hole_masses_by_direction_mₑ": {"at 2° from c": 2.9, "along b": 9.3, "at 2° from the normal to the bc plane": 38}, "hole_density_of_states_mass_mₑ": 7.0, "effective_density_of_valence_states_at_300_K_per_cm3": 4.7e+20, "distance_to_the_next_valence_band_of_its_spin_eV": 0.0}, "ground_state": {"method": "r²SCAN+U", "program": "dft", "energy_above_hull_meV_per_atom": 11, "magnetic_order": "antiferromagnetic"}, "notes_on_the_results": {"notes": ["The magnetic cell is twice as large as the crystal's primitive cell. That folds the bands, so the next band can be the same one, brought from another wavevector."], "on_the_method": {"known_error": "We have no test on magnets or on bands as narrow as its holes', whose masses depend strongly on the functional and the U, and whose real carriers often hop as small polarons."}}, "run_times": {"this_property": ["r²SCAN+U single point with band energies, 10 runs (40 atoms, 84 k-points, spin-polarised): from 30 s (bands at 1 k-point) to 1.9 min (bands at 160 k-points) on 16 vCPUs (AMD EPYC), summing to 15 min.", "BoltzTraP2, band interpolation and Boltzmann transport (40 atoms, 20 bands, 573 irreducible k-points): 10 s on 4 vCPUs (AMD EPYC).", "Together these used 3.9 vCPU-hours."]}}